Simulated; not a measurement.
{"formula": "AgCuIn2Se4", "space_group": "I-42m", "property": "orbital make-up of the electronic states", "method": {"name": "r²SCAN+rVV10, with Löwdin's projections of the states", "program": "our DFT code", "known_error": "In our tests on 61 crystals, our DFT code and VASP agreed within 0.05 eV on a centre and 1 point on a share nine times in ten, but another choice of orbitals often changes a share by 10 to 60% of itself, and typically moves a centre by 0.1 eV, or by 0.3 for an early metal's d and 0.7 for a metal's p."}, "notes": ["Our DFT code projects the states on free atoms' orbitals, made orthogonal by Löwdin's method, and our own script averages over energy, so counts and shares are approximate.", "A shell's centre is the mean energy of the middle 80% of its filled states, over all its element's atoms, and its marks are the means around their 10% and 90% points. Its count includes its share of the bonds, so a formally empty shell has one too.", "Energies are from the Fermi level, and states are counted down to −12 eV, or −17 for In 5s, In 5p and Se 4p. A shell may have gaps between its marks, so its centre is a mean and needn't be a level. Weight in a distant band can pull a mark far out, and the centre too.", "Densities of states are of both spins, and are converged to about 5%, except beside narrow peaks and in dips. Those at the Fermi level are averaged over about 0.1 eV, so beside a steep edge they take in its tail.", "The rest of the states lies in shells that aren't named, such as most elements' outer s, or in no orbital, as between the atoms. Most metals' empty p shells aren't projected on, so their neighbours' counts and shares take in part of that weight.", "These states are calculated without spin–orbit coupling, which would split In 5p and Se 4p.", "The remaining notes are on the crystal's structure and ground state.", "r²SCAN+rVV10 puts Cu's and Ag's filled d levels too high, so such a compound's gap is typically 0.6 to 1.1 eV too narrow, and can close."], "structure": {"cell": {"a": 5.921, "c": 11.774}, "sites": [["Ag", "2a", 0, 0, 0], ["Cu", "2b", 0, 0, 0.5], ["In", "4d", 0, 0.5, 0.25], ["Se", "8i", 0.2338, 0.2338, 0.3825]], "relaxed_in": "r²SCAN+rVV10", "starting_structure": "a calculated one from the Alexandria database"}, "values": {"filled_shells": {"Ag 4d": {"electrons_per_atom": 9.8, "centre_eV": -3.65, "lower_mark_eV": -4.6, "upper_mark_eV": -1.9}, "Cu 3d": {"electrons_per_atom": 9.8, "centre_eV": -1.71, "lower_mark_eV": -3.5, "upper_mark_eV": -0.6}, "In 5s": {"electrons_per_atom": 1.0, "centre_eV": -6.58, "lower_mark_eV": -12.5, "upper_mark_eV": -3.2}, "In 5p": {"electrons_per_atom": 1.5, "centre_eV": null, "lower_mark_eV": null, "upper_mark_eV": -1.8}, "Se 4p": {"electrons_per_atom": 4.7, "centre_eV": -3.42, "lower_mark_eV": -5.8, "upper_mark_eV": -0.9}}, "states_at_the_fermi_level_per_eV_per_atom": 0.003, "mean_states_per_eV_per_atom_in_ranges_from_the_fermi_level": {"−1.5 to 0 eV": 0.71, "−0.3 to 0 eV": 0.18, "0 to 0.3 eV": 0.001, "0 to 1.5 eV": 0.063}, "shares_at_the_fermi_level_percent": {"Se 4p": 57, "Cu 3d": 32, "Ag 4d": 8, "In 5p": 1, "the rest": 3}, "states_at_the_fermi_level_per_eV_per_atom_of_its_element": {"Ag 4d": 0.002, "Cu 3d": 0.008, "In 5s": 0.0, "In 5p": 0.0, "Se 4p": 0.003}}, "ground_state": {"method": "r²SCAN+rVV10", "program": "our DFT code", "energy_above_hull_meV_per_atom": 6, "magnetic_order": "none"}, "notes_on_the_results": {"notes": ["Part of In 5p lies far down, among the s bands, which pull its lower mark down to −13.5 eV, and can pull its centre too, which comes out at −5.85 eV, so neither is given as a value.", "Within 1.5 eV of the Fermi level the density of states, per eV and atom and averaged over about 0.1 eV, is highest (1.18) at the lower end of that range. Unaveraged, it is under 0.002, as in a gap or a very light band, from about +0.01 to +0.31 eV."]}, "run_times": {"this_property": ["Our DFT code, r²SCAN+rVV10 single point with density of states (8 atoms, 7×7×7 k-mesh, 13×13×13 k-mesh for the density of states): 27 s on 16 vCPUs (AMD EPYC)."]}}